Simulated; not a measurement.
{"fragment": "NHNH", "formula": "H2N2", "face": "Ni(111)", "about": "Part of a network of reactions for the thermal atomic layer deposition of Ni on itself. The slab was cut from the crystal at rev-vdW-DF2's lattice (a = 3.497 Å), and is 6.1 Å thick, with its lowest 50% of atoms held. It's a magnet in rev-vdW-DF2, with up to 0.7 μB on an atom, and the learned potentials that proposed its structures take no spin. In rev-vdW-DF2's tests of this slab with Cl, CO and an adatom, a finer k-mesh than the energies' moved an energy of adsorption by up to 0.01 eV (0.8%), a wider cell (where the site was the same) by 0.007 eV (0.4%), and more held layers by 0.01 eV (0.6%), where the percentages are of those energies' mean size. r²SCAN+rVV10 makes the clean slab a stronger magnet than rev-vdW-DF2 does (0.81 μB an atom against 0.65), and can stand apart on it: counted from CH₄ and H₂, it puts a C atom 0.48 eV higher, against at most 0.13 on the pure metals without spin.", "method": "Plane-wave PAW DFT. rev-vdW-DF2 made the structures and vibrations, from starts that learned potentials proposed, and r²SCAN+rVV10, optB88-vdW and RPBE are single points on those structures. optB88-vdW is close kin to rev-vdW-DF2, so their agreement shows little, and RPBE has no dispersion, so it binds large fragments too weakly. A star marks what is adsorbed. Each fragment is alone in its cell on a clean face, where a film that grows is crowded and rough. Energies are electronic, with no zero-point energy unless they say so. The slab is Ni64, with its lowest 32 atoms held, in a cell of 0.85 nm² by 22.5 Å, with a dipole correction. Its k-mesh is 2×2 shifted for structures and 3×3 shifted for energies, which are extrapolated from a Gaussian smearing of 0.2 eV. Each energy had a search for lower electronic states. rev-vdW-DF2's also tested for a magnet, and the other methods have spin only where it found one. Free molecules and solids were relaxed in rev-vdW-DF2 too, in cells and meshes of their own, and each method has one cutoff for them and the slab. Atoms count as bonded within 1.22 times the sum of their covalent radii plus 0.1 Å, and hollows of different stacking aren't told apart. Wavenumbers are with the slab held still, so by the reduced mass the stretch of a bond to one of its atoms is too low, by up to about half where that atom is much the lighter.", "search": "The learned potential PET-MAD relaxed 40 starts, which were made by docking it at random sites. It then tried 16 changes to the lowest. Another learned potential relaxed 96 more starts. DFT relaxed 4 of the proposed structures.", "known_errors": ["Against 9 binding energies of H, O and small molecules on Ru, Rh and Ir, derived from measurements, the mean absolute error was 0.33 eV (29% of the mean size) in rev-vdW-DF2, 0.49 (43%) in r²SCAN+rVV10, 0.33 (29%) in optB88-vdW and 0.29 (25%) in RPBE. In rev-vdW-DF2, all of them were too strong. RPBE's error is mostly that of NH₃ and two alkanes, which it binds too weakly or not at all. In rev-vdW-DF2, 7 differences between them of over 0.2 eV (0.61 on average) were 25% off, and 100% had the right sign. So rev-vdW-DF2 missed our pass mark (0.2 eV and 25%, with differences under 50% off and 85% right in sign). Trends between faces are barely tested. No measured case had a halogen, a precursor or a large ligand, or was on Mo or a compound.", "A random 75 early fragments were searched again, about three times as hard and from another seed. In rev-vdW-DF2 that found a state over 0.1 eV lower (3% of a mean formation energy) in 6 of them, by at most 0.8 eV. The larger ones among them had had about 50 to 65 starts on PET-MAD, where later ones have 112."], "adsorption_energy_eV": {"reaction": "NHNH(g) → NHNH*", "rev-vdW-DF2": -1.95, "r²SCAN+rVV10": -2.29, "optB88-vdW": -1.87, "RPBE": -0.97, "range": "1.32 eV, 75% of their mean size (0.42 eV without RPBE)", "signs": "agree"}, "formation_energy_eV": {"reaction": "2 NH3(g) → NHNH* + 2 H2(g)", "rev-vdW-DF2": 1.3, "r²SCAN+rVV10": 1.29, "optB88-vdW": 1.31, "RPBE": 2.28, "range": "0.99 eV, 64% of their mean size (0.02 eV without RPBE)", "signs": "agree"}, "desorption": {"about": "Whole, by detailed balance with an ideal gas, assuming that every collision sticks with no barrier, on 15 sites a nm². It may react sooner. The adsorbate's atoms vibrate harmonically on a rigid slab, with imaginary modes and those under 50 cm⁻¹ raised to that, which understates the entropy of what is loosely bound.", "°C": [200, 300, 400], "rev-vdW-DF2_zero_point_change_on_adsorbing_eV": 0.07, "free_energy_of_adsorption_at_10_Pa_eV": {"rev-vdW-DF2": [-0.64, -0.37, -0.11], "r²SCAN+rVV10": [-0.97, -0.71, -0.45], "optB88-vdW": [-0.55, -0.29, -0.03], "RPBE": [0.34, 0.6, 0.86]}, "log10_rate_constant_per_s": {"rev-vdW-DF2": [-2.6, 0.8, 3.2], "r²SCAN+rVV10": [-6.2, -2.1, 0.7], "optB88-vdW": [-1.7, 1.6, 3.9], "RPBE": [7.8, 9.4, 10.6], "range": [14.0, 11.5, 9.9], "range_without_RPBE": [4.5, 3.7, 3.2]}}, "in_rev-vdW-DF2": {"bonded": "N to 2 Ni (×2)", "bonds_to_the_slab_Å": {"N1–Ni(s)": [1.89, 1.98], "N3–Ni(s)": [1.89, 1.98]}, "own_bonds_Å": {"N1–H2": 1.03, "N1–N3": 1.38, "N3–H4": 1.03}, "bader_charge_e": -0.5, "bader_charges_e": {"N1": -0.63, "H2": 0.39, "N3": -0.63, "H4": 0.39}, "work_function_eV": {"clean": 5.33, "with_it": 4.37}, "d_band_centre_of_the_bonded_atoms_when_clean_eV": -1.46, "moment_of_the_cell_μB": {"clean": 41.45, "with_it": 40.85}, "largest_move_of_a_slab_atom_Å": 0.16, "wavenumbers_cm-1": "225 252 292 409 450 592 693 1025 1184 1350 3300 3315", "poses_and_their_eV_above_it_on_the_structures_mesh": [["N to 2 Ni (×2)", 0.0], ["N to 2 Ni (×2)", 0.02], ["N to 2 Ni (×2)", 0.05]], "structure_Å": "N1 0.00 0.00 1.54; H2 -0.58 0.16 2.38; N3 0.68 -1.19 1.54; H4 0.53 -1.78 2.38; Ni(s) -0.73 -1.21 0.16; Ni(s) 0.55 1.03 0.06; Ni(s) 1.86 -1.23 0.07"}, "run_times": ["a search for a fragment's poses with the learned potential PET-MAD (68 atoms): 156 s on 16 vCPUs (AMD EPYC).", "relaxations with a learned potential, and not DFT (68 atoms): 13 s on one shared H100.", "rev-vdW-DF2 relaxation of a slab, 5 runs (64 to 68 atoms): 78 to 274 s each on 16 vCPUs (AMD EPYC, Intel Xeon).", "rev-vdW-DF2 single point on a slab, with a search for lower electronic states, 3 runs (64 to 68 atoms): 145 to 200 s each on 16 vCPUs (AMD EPYC, Intel Xeon).", "r²SCAN+rVV10 single point on a slab, with a search for lower electronic states, 2 runs (64 to 68 atoms): 440 to 550 s each on 16 vCPUs (AMD EPYC, Intel Xeon).", "optB88-vdW single point on a slab, with a search for lower electronic states, 2 runs (64 to 68 atoms): 129 to 158 s each on 16 vCPUs (AMD EPYC).", "RPBE single point on a slab, with a search for lower electronic states, 2 runs (64 to 68 atoms): 316 to 608 s each on 16 vCPUs (Intel Xeon).", "rev-vdW-DF2 force constants of an adsorbate by finite differences in the DFT code (68 atoms): 623 s on 16 vCPUs (AMD EPYC)."]}